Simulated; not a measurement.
{"formula": "LiCrW2O8", "space_group": "C2/c", "property": "magnetic ordering temperature, exchange couplings and magnons", "method": {"name": "r²SCAN+U (U = 1 eV on Cr and 3 eV on W) fit to collinear orders' energies, with a classical Monte Carlo", "program": "The DFT code and UppASD 6.0.2", "known_error": "On oxides and fluorides with a U it was mostly too low, and came within a quarter of the measured ordering temperature for 7 of 9 in our first test but only 1 of 11 in a second, where it gave 0.1 to 2 times the measured one, and it was far too high for a ferromagnetic iodide."}, "notes": ["These values belong to the calculated collinear order, which may well not be the real one, and another order would have others.", "The couplings are from the energies of collinear orders, with the relaxed crystal held. 16 runs were made, in cells of up to 48 atoms. The k-meshes have 24 to 45 points.", "The model leaves out anisotropy, which can hold a collinear order against a small gain.", "The Curie–Weiss temperature is much rougher than an ordering temperature, and can have the wrong sign where couplings compete.", "A coupling's neighbours are the number of such pairs that an atom of its first site has, on average.", "With the same couplings, quantum spins S would have mean-field and Curie–Weiss temperatures (S + 1)/S times as large as these classical ones.", "With a U the couplings and magnons may still be too strong. Classical spins order too low, which can hide that in the temperature.", "The values leave out spin–orbit coupling.", "The remaining notes are on the crystal's structure and ground state.", "In our tests on oxides, the gap in r²SCAN with a U missed measured ones by 0.5 eV on average, and was about as often too wide as too narrow.", "r²SCAN+U can choose the wrong magnetic order, or give one to a crystal that really has none."], "caution": "Some of these results are doubtful; see the notes after them.", "structure": {"cell": {"a": 9.236, "b": 11.37, "c": 4.888, "beta": 90.41}, "sites": [["Li", "4e", 0, 0.1541, 0.25], ["Cr", "4e", 0, 0.6749, 0.25], ["W", "8f", 0.2494, 0.4086, 0.2597], ["O", "8f", 0.1183, 0.3187, 0.085], ["O", "8f", 0.1228, 0.1955, 0.6048], ["O", "8f", 0.135, 0.4399, 0.5815], ["O", "8f", 0.1465, 0.0476, 0.051]], "relaxed_in": "r²SCAN+U (U = 1 eV on Cr and 3 eV on W)", "starting_structure": "a calculated one from the Materials Project"}, "values": {"neel_temperature_K": null, "mean_field_temperature_K": null, "curie_weiss_temperature_K": -3.2, "model_keeps_the_order": false, "magnon_bandwidth_meV": null, "mean_spins_with_what_they_induce_μB": {"Cr": 3.0}, "chief_couplings": [{"pair": "Cr–Cr", "distance_Å": 4.67, "neighbours": 2, "spins": "opposed", "J_meV": 0.13}, {"pair": "Cr–Cr", "distance_Å": 4.89, "neighbours": 2, "spins": "parallel", "J_meV": 0.43}, {"pair": "Cr–Cr", "distance_Å": 5.48, "neighbours": 2, "spins": "opposed", "J_meV": -0.78}, {"pair": "Cr–Cr", "distance_Å": 5.51, "neighbours": 2, "spins": "opposed", "J_meV": -0.27}, {"pair": "Cr–Cr", "distance_Å": 7.32, "neighbours": 4, "spins": "parallel", "J_meV": 0.02}, {"pair": "Cr–Cr", "distance_Å": 8.79, "neighbours": 4, "spins": "parallel", "J_meV": 0.02}]}, "ground_state": {"method": "r²SCAN+U", "program": "dft", "energy_above_hull_meV_per_atom": 0, "magnetic_order": "antiferromagnetic"}, "notes_on_the_results": {"notes": ["They are fitted to E = −Σ J e·e over pairs of unit vectors, so a positive J favours parallel spins. There are 7 couplings, out to 8.8 Å, which take in those of longer bonds. Of the couplings, 1 is too small to tell from none, and taken as none. The fit has no separate term for one bond within that reach. The fit misses the energies by 0.01 meV per spin, where those energies span 2.5 meV per spin. One of the orders lies 0.10 meV per spin below the calculated order.", "All of one atom's couplings add up to: Cr +2.86 meV. In such a sum each counts as positive where it favours this order. In the model, parallel spins lie 1.8 meV per spin above this order, with the structure held.", "Cooled in UppASD, the model ends in another collinear order, 0.11 meV per spin below this order. That gain is 6.9% of the cooled state's energy. In that state the Cr–Cr pairs at 4.67 Å that are opposed in this order have a mean cosine of +1.00, and the Cr–Cr pairs at 8.79 Å that are parallel in this order have a mean cosine of −1.00.", "In a classical Monte Carlo (UppASD) the cooled state orders at 7.2 K, against 12 K in mean field. Since that state isn't the collinear order that was calculated, neither of its temperatures is given as a value."]}, "run_times": {"this_property": ["r²SCAN+U single point, 16 runs (spin-polarised): from 9 s (24 atoms, 45 k-points) to 35 s (48 atoms, 24 k-points) on 16 vCPUs (AMD EPYC), summing to 6.0 min.", "UppASD, classical Heisenberg Monte Carlo temperature scan with the model's ground state (2 spins and 16 couplings per cell, supercells of some thousands of spins): 19 s on 16 vCPUs (Intel Xeon).", "Together these used 1.7 vCPU-hours."]}}